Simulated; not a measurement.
{"material": "amorphous Si₁₅Sb₉Te₇₆", "family": "selector and phase-change alloys", "design": {"base": "Te", "second": "Si", "second_percent": 15, "third": "Sb", "third_percent": 9, "fourth": null, "fourth_percent": 0}, "nominal_atomic_percent": {"Sb": 9.0, "Si": 15.0, "Te": 76.0}, "method": "One cell of this glass, which learned potentials quenched from the melt and DFT then relaxed. One cell's values scatter about the glass's. The melts were cooled under a load, which was chosen to bring six trial glasses near their measured densities. So fast a quench leaves more disorder than a real glass has, and the composition may really crystallise or unmix. VASP then calculated the cells in r²SCAN+rVV10 at one k-point, without spin. A learned potential proposes how the ions follow a strain or a field, and directions in which it slides are pinned. That can leave one cell's modulus a fifth too high. The moduli are Voigt's averages, an upper bound. Neighbours are counted within 0.4 Å of the sum of their covalent radii but not across four-membered rings, and their means are over the atoms. The mean bond length averages each kind of bond's median. The formation energy is from the elements' crystals and molecules, with no correction. The electrons' responses are plain r²SCAN's. The spectrum is of independent electrons on a finer mesh, with the empty bands raised by HSE06's shift. Tauc's line is fitted where α is 100,000 to 400,000 per cm. The index is at 1550 nm, from that spectrum alone. The index leaves out the defects' absorption, below the Tauc gap or under 0.25 eV in r²SCAN. A nearly gapless cell's index can be a fifth from the others'.", "check_against_measurements": {"summary": "Against measurements on chalcogenide films and glasses, this method's mean error, and its root-mean-square error in a change, were: density 3% low and 4% (32 cases, and 1 with no value); Young's modulus 14% low and 20% (32 cases); index 7% high and 11% (18 cases); dielectric constant κ 4% high and 24% (8 cases, and 2 with no value); Tauc gap 22% low and 29% (27 cases). Over amorphous materials of all sorts, they were 1% high and 2% for 50 bond lengths, and 1% high and 13% for 53 coordination numbers. Between like materials the Tauc gap did no better than predicting no change. There were too few cases to judge dielectric constant κ. No formation energy or thermal conductivity was compared.", "properties": {"density": {"bar": "met", "least_change_taken_as_resolved": "10%"}, "Young's modulus": {"bar": "missed, with an error in a change of 20%, against a bar of 13% and 44% for predicting no change", "least_change_taken_as_resolved": "22%"}, "refractive index": {"bar": "missed, with an error in a change of 11%, against a bar of 3.5% and 22% for predicting no change", "least_change_taken_as_resolved": "13%"}, "mean bond length": {"bar": "missed, with an error in a change of 2.7% among films, against a bar of 2% and 22% for predicting no change", "least_change_taken_as_resolved": "4%"}, "mean coordination number": {"bar": "missed, with an error in a change of 13% (15% among films), against a bar of 10% and 69% for predicting no change", "least_change_taken_as_resolved": "17%"}}, "failed": {"Tauc gap, between like materials": "an error in a change of 29%, against a bar of 9% and 24% for predicting no change"}}, "atoms_in_the_cell": {"Sb": 8, "Si": 15, "Te": 75}, "density_g_per_cm3": 5.043, "youngs_modulus_gpa": 16.285, "mean_coordination": 2.429, "mean_bond_length_angstrom": 2.67, "formation_energy_ev_per_atom": 0.039, "static_dielectric_constant": 19.842, "refractive_index": 3.564, "tauc_gap_ev": 0.858, "bulk_modulus_gpa": 12.941, "shear_modulus_gpa": 6.311, "electronic_dielectric_constant": 11.688, "hse06_gap_between_levels_at_gamma_ev": 1.206, "failures": [], "structure_from_the_learned_potential": {"cubic_cell_side_angstrom": 15.127, "positions_angstrom": {"Sb": [[8.248, 1.067, 7.841], [0.179, 7.004, 14.993], [4.171, 3.59, 14.899], [11.058, 6.607, 14.249], [13.73, 10.081, 2.267], [9.338, 2.376, 1.576], [1.557, 8.02, 4.307], [6.756, 13.222, 3.405]], "Si": [[7.928, 6.851, 12.331], [4.944, 6.273, 4.463], [3.38, 2.15, 11.559], [4.713, 14.392, 6.295], [1.34, 0.278, 7.173], [6.771, 5.855, 3.039], [12.668, 3.457, 1.0], [4.025, 14.94, 0.48], [4.695, 11.488, 0.061], [7.915, 6.322, 6.773], [9.968, 14.921, 13.054], [14.475, 9.431, 9.808], [4.292, 14.785, 13.299], [14.003, 6.689, 7.476], [2.513, 10.101, 10.656]], "Te": [[10.302, 6.714, 11.522], [9.591, 1.031, 4.017], [7.552, 3.844, 9.742], [2.351, 4.127, 12.742], [6.994, 10.196, 6.75], [13.099, 8.619, 14.15], [10.14, 12.702, 3.688], [13.134, 4.562, 13.873], [9.212, 13.42, 14.919], [13.95, 5.089, 9.441], [10.881, 11.441, 9.524], [1.211, 10.504, 8.531], [6.547, 3.488, 2.328], [10.844, 2.66, 10.811], [13.464, 2.114, 11.443], [14.425, 13.904, 7.022], [0.076, 14.043, 2.922], [2.167, 15.072, 11.989], [14.784, 3.798, 2.339], [0.073, 7.4, 11.229], [5.55, 5.419, 6.778], [8.761, 6.589, 4.429], [4.303, 8.696, 4.363], [10.856, 0.007, 7.406], [7.548, 5.338, 14.389], [1.309, 6.77, 6.914], [14.109, 6.465, 2.365], [7.657, 2.432, 5.434], [13.78, 11.281, 11.366], [2.518, 1.697, 1.102], [10.98, 11.519, 13.802], [13.484, 12.672, 1.201], [2.804, 7.585, 10.811], [8.595, 14.635, 10.97], [13.225, 3.425, 5.424], [6.387, 0.056, 1.347], [9.559, 4.867, 8.05], [3.847, 2.629, 9.14], [5.687, 1.629, 12.536], [6.248, 6.111, 10.604], [3.172, 5.842, 1.248], [10.801, 4.708, 2.15], [4.827, 10.899, 10.146], [4.22, 12.704, 4.513], [13.473, 14.582, 10.593], [12.953, 2.711, 8.107], [1.223, 11.019, 12.63], [12.328, 6.036, 5.7], [9.302, 9.408, 14.703], [5.594, 12.626, 13.079], [8.573, 8.374, 8.062], [2.747, 12.826, 0.947], [4.554, 1.558, 5.239], [13.489, 10.382, 5.017], [11.155, 8.921, 2.041], [6.529, 10.961, 1.716], [7.213, 9.215, 12.731], [1.565, 9.326, 1.026], [10.511, 12.47, 6.755], [6.996, 13.779, 7.178], [9.631, 2.281, 13.326], [12.634, 8.694, 8.319], [9.64, 10.026, 4.097], [6.955, 7.399, 1.037], [13.33, 15.063, 4.713], [8.494, 11.915, 10.703], [1.106, 2.334, 8.66], [3.099, 13.9, 8.148], [3.8, 9.263, 14.378], [2.975, 4.814, 3.799], [12.078, 1.05, 1.253], [4.452, 9.598, 7.629], [1.091, 10.788, 4.817], [1.774, 1.097, 4.827], [12.453, 14.282, 13.153]]}}, "structure_relaxed_by_dft": {"cubic_cell_side_angstrom": 15.341, "positions_angstrom": {"Sb": [[8.477, 1.032, 8.023], [0.052, 6.982, 15.247], [4.208, 3.682, 15.162], [11.162, 6.573, 14.461], [14.04, 10.243, 2.547], [9.403, 2.315, 1.625], [1.501, 8.16, 4.399], [6.878, 13.298, 3.15]], "Si": [[8.026, 6.915, 12.518], [4.995, 6.34, 4.445], [3.505, 2.289, 11.739], [5.098, 14.649, 6.375], [1.63, 0.287, 7.347], [6.812, 5.961, 3.003], [12.761, 3.406, 1.066], [3.985, 15.166, 0.431], [4.536, 11.703, 15.295], [8.044, 6.497, 6.69], [10.188, 15.145, 13.188], [14.599, 9.548, 9.963], [4.268, 15.022, 13.456], [14.077, 6.791, 7.54], [2.491, 10.182, 10.694]], "Te": [[10.405, 6.709, 11.73], [9.586, 0.928, 4.091], [7.687, 4.027, 9.75], [2.491, 4.259, 12.943], [6.955, 10.338, 6.571], [13.166, 8.636, 14.516], [10.809, 12.858, 3.259], [13.26, 4.568, 14.166], [9.341, 13.655, 15.032], [14.128, 5.146, 9.484], [10.819, 11.59, 9.775], [1.12, 10.575, 8.627], [6.658, 3.551, 2.407], [11.02, 2.722, 10.989], [13.637, 2.098, 11.481], [14.948, 14.093, 7.363], [0.262, 14.564, 3.491], [2.211, 0.11, 12.052], [14.905, 3.717, 2.368], [15.322, 7.464, 11.353], [5.694, 5.519, 6.75], [8.757, 6.892, 4.314], [4.269, 8.759, 4.375], [11.14, 0.028, 7.714], [7.697, 5.38, 14.551], [1.173, 6.867, 6.972], [14.261, 6.39, 2.441], [7.844, 2.481, 5.578], [13.974, 11.408, 11.543], [2.517, 1.732, 1.073], [11.026, 11.64, 13.983], [13.285, 12.907, 1.942], [2.717, 7.678, 10.985], [8.75, 14.899, 11.106], [13.36, 3.515, 5.527], [6.356, 0.054, 1.317], [9.675, 5.062, 8.035], [3.93, 2.853, 9.319], [5.743, 1.64, 12.812], [6.4, 6.259, 10.703], [3.044, 5.905, 1.246], [10.88, 4.656, 2.207], [4.842, 10.857, 10.146], [4.543, 12.892, 4.647], [13.672, 14.725, 10.79], [13.101, 2.748, 8.191], [1.225, 11.037, 12.758], [12.375, 6.119, 5.777], [9.39, 9.571, 14.928], [5.458, 12.806, 13.188], [8.58, 8.594, 7.961], [2.706, 13.076, 1.028], [4.992, 1.578, 5.259], [13.811, 10.412, 5.31], [11.518, 9.053, 2.045], [6.373, 11.047, 1.541], [7.341, 9.3, 12.964], [1.392, 9.468, 0.915], [10.836, 12.622, 7.217], [7.385, 13.947, 7.148], [9.828, 2.296, 13.507], [12.727, 8.782, 8.492], [10.534, 10.348, 4.395], [6.864, 7.416, 0.919], [13.621, 15.333, 5.266], [8.377, 12.207, 10.87], [1.267, 2.435, 8.683], [3.5, 14.218, 8.286], [3.589, 9.506, 14.429], [2.99, 4.908, 3.804], [12.099, 1.007, 1.203], [4.47, 9.68, 7.543], [1.201, 10.946, 4.867], [2.003, 1.084, 4.949], [12.663, 14.449, 13.352]]}}, "run_times": ["melt and quench on a learned NEP in LAMMPS, and an anneal on PET-MAD-S 1.6, 6 runs (97 to 102 atoms): 750 to 1,204 s each on 4 vCPUs (AMD EPYC, Intel Xeon).", "r²SCAN+rVV10 relaxation in VASP, 6 runs (97 to 102 atoms): 770 to 3,952 s each on 16 vCPUs (AMD EPYC, Intel Xeon).", "r²SCAN response to a field in VASP, 2 runs (97 to 98 atoms): 4,866 to 8,885 s each on 16 vCPUs (AMD EPYC).", "r²SCAN+rVV10 force constants in VASP, 2 runs (97 to 98 atoms): 674 to 853 s each on 16 vCPUs (AMD EPYC).", "r²SCAN+rVV10 elastic constants in VASP, 6 runs (97 to 102 atoms): 988 to 1,334 s each on 16 vCPUs (AMD EPYC, Intel Xeon).", "HSE06 levels in VASP, 4 runs (97 to 102 atoms): 152 to 244 s each on 16 vCPUs (AMD EPYC, Intel Xeon).", "r²SCAN optical spectrum in VASP, 4 runs (97 to 102 atoms): 471 to 1,126 s each on 16 vCPUs (AMD EPYC, Intel Xeon).", "r²SCAN response to a field in VASP, with no result, 2 runs: 110 to 133 s each on 16 vCPUs (AMD EPYC)."]}